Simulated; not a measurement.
{"formula": "Ti2Nb6Rh", "space_group": "C2/m", "property": "relaxed structure and formation energy", "method": {"name": "r²SCAN", "program": "dft", "known_error": "On alloys and other crystals with few anions or none in our tests, it missed measured formation enthalpies by 0.05 eV per atom and volumes by 1.5% on average. Its competing phases and elements may have used any of our builds. Put on one zero, their energies agreed within 0.13 meV per atom in nine of ten, but about one magnetic run in fifty ended in another state."}, "notes": ["A learned potential took the relaxation's first steps, and DFT finished it. No distortion of lower symmetry was looked for, except any that an order of spins or orbitals brings, so the crystal may be unstable against one.", "The hull is built from a list of measured and predicted phases of these elements, in the same method. Most of those were relaxed by a learned potential and then loosely by DFT, which in a few left the potential's cell as it was.", "In our tests the cohesive energies of 22 transition metals missed by 0.4 eV per atom on average, and a compound carries its elements' errors in proportion.", "The states at the Fermi level are averaged over about 0.1 eV.", "A label such as Nb1 counts that element's sites, in the structure's order.", "The formation energy is relative to ω-Ti (lower in r²SCAN than its usual form), bcc Nb and fcc Rh.", "Our list of phases has no other structure of this formula, so none was compared."], "structure": {"cell": {"a": 13.492, "b": 4.686, "c": 5.324, "beta": 113.47}, "sites": [["Ti", "4i", 0.1085, 0, 0.5342], ["Nb", "4i", 0.2236, 0, 0.117], ["Nb", "4i", 0.3344, 0, 0.6663], ["Nb", "4i", 0.4472, 0, 0.2259], ["Rh", "2a", 0, 0, 0]], "relaxed_in": "r²SCAN", "before_relaxation": {"source": "a calculated one from the Alexandria database", "space_group": "C2/m", "cell": {"a": 13.581, "b": 4.694, "c": 5.353, "beta": 113.2}, "sites": [["Ti", "4i", 0.1088, 0, 0.5363], ["Nb", "4i", 0.2231, 0, 0.1155], ["Nb", "4i", 0.3345, 0, 0.6663], ["Nb", "4i", 0.4466, 0, 0.2262], ["Rh", "2a", 0, 0, 0]]}}, "values": {"formation_energy_eV_per_atom": -0.149, "energy_above_hull_meV_per_atom": 73, "cohesive_energy_eV_per_atom": 6.08, "band_gap_eV": 0.0, "states_at_fermi_level_per_eV_per_atom": 1.17, "unenhanced_sommerfeld_coefficient_mJ_per_K2_per_mol_of_atoms": 2.75, "density_g_per_cm3": 8.13, "volume_Å3_per_atom": 17.15, "magnetic_order": "none", "dimensions_of_bonding": 3, "is_polar": false, "nearest_neighbours_Å": {"Ti–Rh": 2.63, "Nb–Nb": 2.69}, "neighbours": {"Ti": "1 Rh at 2.63 Å, 1 Ti at 2.80 Å and 11 Nb at 2.81 to 3.27 Å", "Nb1": "9 Nb (6 at 2.70 to 2.87 and 3 at 3.28 to 3.29 Å), 1 Rh at 2.83 Å and 4 Ti (1 at 2.86, 1 at 3.18 and 2 at 3.27 Å)", "Nb2": "9 Nb (5 at 2.70 to 2.86 and 4 at 3.26 to 3.29 Å), 3 Ti (2 at 2.81 and 1 at 2.84 Å) and 2 Rh at 3.24 Å", "Nb3": "8 Nb (4 at 2.69 to 2.84 and 4 at 3.25 to 3.28 Å), 2 Rh at 2.85 Å and 4 Ti (2 at 2.91 and 2 at 3.17 Å)", "Rh": "2 Ti at 2.63 Å and 10 Nb (2 at 2.83, 4 at 2.85 and 4 at 3.24 Å)"}, "lowest_mixture_of_other_formulas": [{"formula": "Nb", "share_of_atoms": 0.667}, {"formula": "Ti2Rh", "space_group": "I4/mmm", "share_of_atoms": 0.333, "formation_energy_eV_per_atom": -0.667, "structure_is_from": "the Materials Project"}], "energy_above_that_mixture_meV_per_atom": 73}, "notes_on_the_results": {"notes": ["No lower state came from starting with parallel or opposed spins."]}, "run_times": {"relaxation_and_ground_state": ["The learned potential PET-MAD, first guess at the structure, which DFT may not use (9 atoms): 10 s on 4 vCPUs (Intel Xeon).", "r²SCAN single point, 18 runs (9 atoms): from 12 s (240 k-points, light settings) to 37 s (200 k-points, spin-polarised, light settings) on 4 vCPUs (AMD EPYC), summing to 7.2 min.", "r²SCAN single point, 5 runs: from 13 s (9 atoms, 576 k-points) to 31 s (18 atoms, 128 k-points, spin-polarised, light settings) on 16 vCPUs (AMD EPYC), summing to 1.9 min.", "r²SCAN relaxation, 2 runs (9 atoms): 17 s (243 k-points, 7 steps) and 24 s (576 k-points, 6 steps) on 16 vCPUs (AMD EPYC).", "r²SCAN single point with band energies (9 atoms, 320 k-points, bands at 414 k-points): 22 s on 16 vCPUs (AMD EPYC).", "Together these used 77 vCPU-minutes."]}}